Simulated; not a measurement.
{"formula": "TiMnCoGe", "space_group": "F-43m", "property": "electronic permittivity and Born charges", "method": {"name": "HSE06 perturbation theory, with the ions held, on the structure from r²SCAN", "program": "dft", "known_error": "In our tests of HSE06 on 19 crystals without moments, the electronic permittivity was typically 2% from the measured one, and at worst 35% too low."}, "notes": ["The indices and the reflectance, at normal incidence, hold well below the gap and above the vibrations, and the polarisability is by Clausius and Mossotti's relation.", "The structure's stability wasn't tested in HSE06.", "The remaining notes are on the crystal's structure and ground state.", "r²SCAN puts the magnetic metals Cr, Fe and Co too low in energy beside many of their compounds, so one that has been made can seem unstable, most of all where that element is among its competing phases.", "In an intermetallic compound, boride, carbide or silicide of a transition metal, the gap in r²SCAN can be too wide as well as too narrow."], "caution": "Some of these results are doubtful; see the notes after them.", "structure": {"cell": {"a": 5.768}, "sites": [["Ti", "4a", 0, 0, 0], ["Mn", "4c", 0.25, 0.25, 0.25], ["Co", "4d", 0.75, 0.75, 0.75], ["Ge", "4b", 0.5, 0.5, 0.5]], "relaxed_in": "r²SCAN", "starting_structure": "a calculated one from the Open Quantum Materials Database"}, "values": {"electronic_permittivity": 21.7, "refractive_index": 4.65, "principal_refractive_indices": [4.655, 4.655, 4.655], "birefringence": 0.0, "reflectance_below_the_gap": 0.418, "electronic_polarisability_Å3_per_formula_unit": 10.0, "electronic_permittivity_tensor": [[21.7, 0, 0], [0, 21.7, 0], [0, 0, 21.7]], "born_charges_e": [{"site": "Ti", "mean": 5.19}, {"site": "Mn", "mean": -4.93}, {"site": "Co", "mean": -4.32}, {"site": "Ge", "mean": 4.06}]}, "ground_state": {"method": "r²SCAN", "program": "dft", "energy_above_hull_meV_per_atom": 172, "magnetic_order": "none"}, "notes_on_the_results": {"notes": ["Where the gap without exact exchange is narrow or closed, as it is here, HSE06's electronic permittivity can be far off."]}, "run_times": {"this_property": ["HSE06 single point (4 atoms, 6×6×6 k-mesh): 10 s on 16 vCPUs (AMD EPYC).", "HSE06 DFPT permittivity and Born charges with their ground state (4 atoms, 6×6×6 k-mesh, further k-points of its own for the field's response): 19 s on 16 vCPUs (AMD EPYC).", "Together these used 7.7 vCPU-minutes."]}}